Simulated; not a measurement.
{"formula": "B2O3", "space_group": "Cmc2_1", "property": "point defect", "of": {"defect": "Cl on O's site", "site": ["O", "4a", 0, 0.2453, 0.9325]}, "method": {"name": "r²SCAN supercell at one k-point, searched from several starting structures in PBEsol, corrected for its size, and set against HSE06's band edges", "program": "VASP 6.6.1, with our DFT code for the band edges and the permittivity, and pydefect 0.10.1 for the correction"}, "notes": ["A charge more negative than −1 would be unusual for this defect, and isn't counted. Its last electrons may be trapped on the host's atoms beside it. Whether a charge more negative than −1 is stable isn't known, since that turns on an energy that this method can't give.", "The remaining notes are on the crystal's structure and ground state.", "The measured crystal that matches it was made under high pressure, and may be only metastable at normal pressure.", "A real form can lie above another if it is made at high pressure or temperature. DFT can also misrank two forms, as r²SCAN puts rutile above anatase, and hcp Co above bcc.", "The gap in r²SCAN is typically 20 to 30% too narrow, by our tests."], "caution": "Some of these results are doubtful; see the notes after them.", "structure": {"cell": {"a": 7.809, "b": 4.617, "c": 4.132}, "sites": [["B", "8b", 0.1651, 0.1591, 0], ["O", "4a", 0, 0.2453, 0.9325], ["O", "8b", 0.2091, 0.1304, 0.3505]], "relaxed_in": "r²SCAN", "starting_structure": "a measured one from the Crystallography Open Database"}, "values": {"host_band_gap_eV": 10.64, "stable_charges": [1, -1], "further_charges_may_be_stable": true, "transition_levels": [{"charges": "+1/-1", "above_valence_band_eV": 6.16, "below_conduction_band_eV": 4.48}], "formation_energy_with_fermi_level_at_valence_band_top_eV": {"+1": -1.83, "-1": 10.49}, "formation_energy_with_fermi_level_in_mid_gap_eV": 3.49, "growth_for_these_energies": {"favours_the_defect": "most", "chemical_potentials_from_elements_at_0_K_eV": {"Cl": -1.43, "O": -4.09}, "in_equilibrium_with": ["solid B₆O from the Materials Project", "solid BCl₃ from the Materials Project"]}}, "ground_state": {"method": "r²SCAN", "program": "our DFT code", "energy_above_hull_meV_per_atom": 11, "magnetic_order": "none"}, "notes_on_the_results": {"notes": ["Charges from +1 to −3 were calculated, in a supercell of 120 atoms whose images lie 10.0 Å apart. There, at one mean-value k-point, away from Γ, VASP relaxed 19 defect structures with PBEsol, and then, with r²SCAN, the best at each charge that the defect held. A relaxation stops, often at its first step in the second functional, once it is predicted to gain under 4 meV more in the first or 8 meV in the second, and that gain is counted. One that runs out of steps may have up to 50 meV left. The size correction (after Kumagai and Oba) uses a static permittivity of 6.1 to 6.3 by axis. Of two sites it is on the one that is lowest at a charge of +1, by 1.84 eV in PBEsol. Its other charges were started only there, and on another site its levels may differ.", "Aligned by the mean electrostatic potential, HSE06's valence-band top lies 0.94 eV below r²SCAN's, and its conduction-band bottom 0.34 eV above r²SCAN's, whose gap is 9.35 eV with the supercell's settings. Unless it is said below, a deep level stays put while those edges move, so its depth changes by that edge's shift.", "The level (+1/−1) takes more than one electron at once (negative U), and there the charge 0 lies 1.12 eV higher.", "At a charge of +1, it has 2 B at 1.88 Å, where O had 2 B at 1.38 Å, and lies 0.4 Å off the site. At a charge of −1, it has 1 B at 1.75 Å, where O had 2 B at 1.38 Å (of which 1 B is now 2.64 Å away), and lies 0.6 Å off the site, and 2 B atoms have moved 0.9 to 1.0 Å off their sites. At a charge of −3, it has 2 B at 1.88 to 1.99 Å, where O had 2 B at 1.38 Å, and lies 0.9 Å off the site, and 2 B atoms have moved 0.7 to 1.0 Å off their sites.", "The following capture's numbers are only for information, and aren't settled, since the energy of one of its two charges isn't. At a charge of −3 the defect can capture a hole from the valence-band top, which frees 7.40 eV. The atoms then rearrange, by 9.2 amu^½ Å in mass-weighted distance, and give 2.48 eV to phonons, so the emission peaks at 4.93 eV. Of that relaxation, 0.32 eV is the correction for the cell's size, mostly for the ions' polarisation beyond it. The motion and its forces are only those within the cell. An atom moves by 1.5 Å or more, so that distance is too long if a like site lies nearer. By the forces that set off that motion, the phonons' mean energy is 97 meV, and so the Huang–Rhys factor is 26. That makes the band 1.15 eV wide at half its height in the cold, and 1.18 eV at 300 K. The two states' parabolas cross 2.4 eV up, which is the classical barrier to capture without light. Any error in HSE06's gap passes into these energies. This capture is at the level (−2/−3), 7.40 eV above the valence-band top and 3.24 eV below the conduction-band bottom. That isn't among the levels above, since the state at a charge of −2 misses being stable by 0.44 eV where it comes nearest. In that state, with one unpaired electron and 71% of the atoms' spin on one B, it has 1 B at 1.75 Å, where O had 2 B at 1.38 Å (of which 1 B is now 2.73 Å away), and lies 0.6 Å off the site, and 2 B atoms have moved 1.0 to 1.4 Å off their sites.", "These numbers aren't settled, and are only for information. With the Fermi level at the valence-band top, the formation energy came out at 18.76 eV at a charge of −2 and 26.16 eV at −3. Counted from the valence-band top, the runs put the level (−1/−3) at 7.84 eV.", "With the Fermi level at the valence-band top, the formation energy is 5.45 eV at a charge of 0. By these runs that charge is never stable.", "Cl₂ and O₂ are taken as no richer than at 1000 K and 1 bar, and all else is at 0 K. With the Fermi level less than 1.83 eV above the valence-band top, or less than 0.15 eV below the conduction-band bottom, its energy is below zero, so it would form until it had pushed the Fermi level back. The supercell's shape and volume were held, and the strain around this Cl reaches its images, so the formation energies may be too high or too low.", "Only the nearest neighbours are listed, so longer bonds may be left out. HSE06 often makes so wide a gap too narrow, by a few tenths of an eV or, in the widest, by over 2 eV, so levels may lie further from one edge or both than is given, and one just inside the true gap may be missed. The edges' error also passes into the formation energies of charged states, and of those with a shallow or localised carrier.", "The remaining notes are on the crystal's structure and ground state.", "The crystal lies 11 meV per atom above another structure of this formula, a measured one (COD 1510796) in space group P3_121."], "on_the_method": {"known_error": "Twenty donors' levels were 0.15 eV from measured ones on average, but the seven deeper than 0.1 eV were 0.4 off and the worst 1.4; formation energies were 0.5 eV off for Schottky and Frenkel pairs, nearly all in halides, and a like calculation of neutral oxygen vacancies was 0.8 eV off."}}, "run_times": {"this_property": ["Our DFT code, r²SCAN single point (10 atoms, 120 k-points): 6 s on 4 vCPUs (AMD EPYC).", "Our DFT code, HSE06 single point with band energies (10 atoms, 64 k-points, bands at 4 k-points): 16 s on 16 vCPUs (AMD EPYC).", "Our DFT code, r²SCAN single point with band energies (10 atoms, 7×7×7 k-mesh, bands at 4 k-points): 8 s on 4 vCPUs (AMD EPYC).", "Our DFT code, r²SCAN DFPT Γ-point phonons, permittivity and Born charges with their ground state (10 atoms, 120 k-points, further k-points of its own for the field's response): 11 s on 16 vCPUs (AMD EPYC).", "pydefect, finite-size charge corrections, 22 runs: 1 to 4 s each on 4 vCPUs, summing to 65 s.", "Its runs, timed or not, include those on the perfect crystal, and any on an element, but not those behind its hull of competing phases."]}}